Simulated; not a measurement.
{"formula": "Hf2Pt2Cu2InAl", "space_group": "P-4m2", "property": "electric field gradients and quadrupole couplings", "method": {"name": "r²SCAN", "program": "dft", "known_error": "These runs use's own PAW data, which differ from the ground state's."}, "notes": ["The gradients are for atoms at rest. Vzz is the tensor's principal value of largest size. A coupling is the size of eQVzz/h, for the isotope's tabulated quadrupole moment Q (Stone, IAEA, INDC(NDS)-0833, 2021). A site's number counts its element's sites in the structure's order.", "Spin–orbit coupling is left out, which can move the gradients at and beside Hf, Pt and In. In our tests it moved some heavy elements' by next to nothing, and Bi's in Bi₂Se₃ by over half.", "We haven't compared a gradient at Pt with measurement, so the known error doesn't cover it."], "caution": "Some of these results are doubtful; see the notes after them.", "structure": {"cell": {"a": 4.503, "c": 6.427}, "sites": [["Hf", "1a", 0, 0, 0], ["Hf", "1c", 0.5, 0.5, 0.5], ["Pt", "2g", 0, 0.5, 0.2666], ["Cu", "2g", 0, 0.5, 0.7335], ["In", "1b", 0.5, 0.5, 0], ["Al", "1d", 0, 0, 0.5]], "relaxed_in": "r²SCAN", "starting_structure": "a calculated one from the Open Quantum Materials Database"}, "values": {"sites": {"Hf1": {"Vzz_1e21_V_per_m2": -5.65, "asymmetry": 0.0, "isotope": "177Hf", "quadrupole_coupling_size_MHz": 461, "highest_NQR_line_MHz": 98.7}, "Hf2": {"Vzz_1e21_V_per_m2": 7.41, "asymmetry": 0.0, "isotope": "177Hf", "quadrupole_coupling_size_MHz": 604, "highest_NQR_line_MHz": 129}, "Pt": {"Vzz_1e21_V_per_m2": 6.27, "asymmetry": 0.63, "Vzz_axis": "at right angles to c"}, "Cu": {"Vzz_1e21_V_per_m2": 0.93, "asymmetry": 0.56, "isotope": "63Cu", "quadrupole_coupling_size_MHz": 4.97, "highest_NQR_line_MHz": 2.61}, "In": {"Vzz_1e21_V_per_m2": 0.62, "asymmetry": 0.0, "isotope": "115In", "quadrupole_coupling_size_MHz": 11.5, "highest_NQR_line_MHz": 1.92}, "Al": {"Vzz_1e21_V_per_m2": 0.18, "asymmetry": 0.0, "isotope": "27Al", "quadrupole_coupling_size_MHz": 0.634, "highest_NQR_line_MHz": 0.19}}}, "ground_state": {"method": "r²SCAN", "program": "dft", "energy_above_hull_meV_per_atom": 39, "magnetic_order": "none"}, "notes_on_the_results": {"notes": ["By Löwdin's projections in the DFT code, Pt's d orbitals hold 8.94 electrons, and dxy + dx²−y² − (dxz + dyz)/2 − dz² is 0.00, with z along the axis of Vzz. These counts move charge from anions to cations, so they compare only between sites with like neighbours, and to about 0.03 electron. A positive imbalance makes Vzz more positive, but uneven p orbitals, which aren't counted, often outweigh it.", "The gradient at Pt is what is left of large parts that cancel.", "At Hf1, Hf2, Cu, In and Al, a coarser mesh of k-points may change the gradient by up to a quarter, or by 0.04 × 10²¹ V/m² where it is small."]}, "run_times": {"this_property": ["r²SCAN single point with electric field gradients (8 atoms, 2,916 k-points): 2.1 min on 4 vCPUs (Intel Xeon).", "r²SCAN single point with electric field gradients on a coarser k-mesh as a check (8 atoms, 1,372 k-points): 91 s on 4 vCPUs (Intel Xeon).", "r²SCAN single point (8 atoms, 640 k-points): 45 s on 4 vCPUs (AMD EPYC).", "Together these used 18 vCPU-minutes."]}}